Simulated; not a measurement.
{"formula": "Ho", "space_group": "P6_3/mmc", "property": "relaxed structure and ground state", "method": {"name": "revPBE", "program": "our DFT code", "in_general": "The crystal is relaxed with density functional theory in our DFT code, a plane-wave PAW code, using revPBE, a GGA functional, with spin. DFT starts from a learned potential's guess (PET-MAD or PET-OMat) where that lies near the starting structure, and from the starting structure too where the guess goes far. A few collinear magnetic orders are tried wherever a moment survives, and the relaxation keeps the starting symmetry unless such an order lowers it. All this is at 0 K, for perfectly ordered crystals, without zero-point energy, spin–orbit coupling, a Hubbard U or long-range dispersion forces.", "caveats": ["Holding 4f in the core can leave false steps in formation energy against La and Lu, which keep it in the valence. We haven't measured them in revPBE. A frozen 4f shell overstates the lanthanides' contraction. In our r²SCAN tests against measured cells, insulators' volumes were typically 2% too large with Pr or Nd and 1 to 2% too small with Dy to Tm, against 0.5% too large with Y, La or Lu.", "Our PAW files hold the 4f electrons of Ho in the core, as those of a trivalent ion, so its 4f moments and levels are left out unless a method treats that shell by name."]}, "notes": ["Ho is calculated as trivalent, with its 4f electrons held in the core, so their moment and levels are left out. Its PAW file is pslibrary's, regenerated by Quantum ESPRESSO 7.5's atomic code with an added f projector that was set by agreement with VASP.", "Holding 4f in the core can leave false steps in formation energy against La and Lu, which keep it in the valence. We haven't measured them in revPBE. A frozen 4f shell overstates the lanthanides' contraction. In our r²SCAN tests against measured cells, insulators' volumes were typically 2% too large with Pr or Nd and 1 to 2% too small with Dy to Tm, against 0.5% too large with Y, La or Lu."], "structure": {"cell": {"a": 3.641, "c": 5.65}, "sites": [["Ho", "2c", "1/3", "2/3", 0.25]], "relaxed_in": "revPBE", "starting_structure": "a measured one from the Crystallography Open Database", "before_relaxation": {"space_group": "P6_3/mmc", "cell": {"a": 3.577, "c": 5.616}, "sites": [["Ho", "2c", "1/3", "2/3", 0.25]]}}, "values": {"volume_Å3_per_atom": 32.43, "density_g_per_cm3": 8.45, "formation_energy_eV_per_atom": 0.0, "band_gap_eV": 0.0, "magnetic_order_without_4f_moments": "none"}, "measured": ["Measured at an unlisted temperature: a = 3.577 Å and c = 5.616 Å (Spedding et al., Acta Crystallographica, 1956; COD 9010994). The relaxed volume is 4.2% larger."], "notes_on_the_results": {"notes": ["Relaxed Ho: space group P6_3/mmc, 2 atoms in the primitive cell, 32.43 Å³ per atom, 8.45 g/cm³", "Neighbours: Ho has 12 Ho (6 at 3.52 and 6 at 3.64 Å) [anticuboctahedron].", "Formation energy: 0.000 eV per atom, from hcp Ho (space group P6_3/mmc).", "Magnetism: no moments. No lower state came from starting with parallel or opposed spins. Ho's 4f moment is left out, since its 4f electrons are held in the core.", "Band gap (revPBE): none, so it is a metal. The density of states at the Fermi level, averaged over about 0.1 eV, is 1.78 per eV per atom."]}, "run_times": {"this_calculation": ["Our DFT code, revPBE single point, 6 runs: from 2 s (2 atoms, 196 k-points, spin-polarised) to 8 s (4 atoms, 576 k-points, spin-polarised, light settings) on 4 vCPUs, summing to 31 s.", "Our DFT code, revPBE relaxation, 2 runs (2 atoms): 12 s (3,888 k-points, 3 steps) and 19 s (1,764 k-points, 6 steps) on 4 vCPUs (Intel Xeon).", "Our DFT code, revPBE single point with band energies (2 atoms, 847 k-points, bands at 259 k-points): 2 s on 4 vCPUs (AMD EPYC).", "Together these used 4.3 vCPU-minutes."]}}